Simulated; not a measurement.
{"fragment": "H", "formula": "H", "covered_by": "O*, 10 in the cell, or 10.3 a nm²", "face": "CsCl-type RuSi(110)", "about": "Part of a network of reactions for the thermal atomic layer deposition of RuSi on itself. The slab was cut from the crystal at rev-vdW-DF2's lattice (a = 2.931 Å), and is 6.3 Å thick, with its lowest 50% of atoms held and Ru and Si outermost. In rev-vdW-DF2 it had the lowest surface energy of 8 endings of 5 low-index faces that aren't polar, each in its smallest cell, at chemical potentials midway between those of the film's equilibria with its two neighbouring solids. In rev-vdW-DF2's tests of this slab with Cl, CO and an adatom, a finer k-mesh than the energies' moved an energy of adsorption by up to 0.03 eV (1.5%), a wider cell (where the site was the same) by 0.02 eV (1.1%), and more held layers by 0.04 eV (2.2%), where the percentages are of those energies' mean size. The film is taken to be this form of the crystal, though it may grow in another, or be amorphous.", "method": "Plane-wave PAW DFT in our DFT code. rev-vdW-DF2 made the structures and vibrations, from starts that learned potentials proposed, and r²SCAN+rVV10, optB88-vdW and RPBE are single points on those structures. optB88-vdW is close kin to rev-vdW-DF2, so their agreement shows little. RPBE has no dispersion, so it binds large fragments too weakly, to the slab and to each other. A star marks what is adsorbed. Energies are electronic, with no zero-point energy unless they say so. PET-MAD ran with D3 dispersion. The slab is Ru32Si32, with its lowest 32 atoms held, in a cell of 0.97 nm² by 22.5 Å, with a dipole correction. Its k-mesh is 2×2 shifted for structures and 3×3 for energies, which are extrapolated from a Gaussian smearing of 0.2 eV. Each energy had a search for lower electronic states. rev-vdW-DF2's also tested for a magnet, and the other methods have spin only where it found one. In a bond or a structure the slab's atoms are marked (s) and the layer's (l), and z is from the slab's highest atom under the layer alone. Atoms count as bonded within 1.22 times the sum of their covalent radii plus 0.1 Å, and hollows of different stacking aren't told apart. Wavenumbers are with the slab held still, so by the reduced mass the stretch of a bond to one of its atoms is too low, by up to about half where that atom is much the lighter. The layer is held still too, so the stretch of a heavy atom's bond to one of its light atoms can be several times too low. The layer's copies are spectators, and whatever the equation names is added to them. Every structure has that same count, which stay whole on the slab but are arranged anew, and its energy is taken against the layer alone, as its own search arranged it, which needn't be the lowest way. What is added can squeeze the spectators into the rest of a small cell, which can cost more than on a wide face at this coverage. Only a metal atom that is added, bare or in a complex, may bond to spectators, and not if one of its ligands is their like. Any other bond to one counts as another species, and so as another step. Whether such a layer would form, or last at a process's temperature, isn't tested here.", "the_layer_alone_in_rev-vdW-DF2": {"copies_by_their_bonds": {"O to 2 Ru and 1 Si": 4, "O to 1 Ru and 2 Si": 3, "O to 2 Si": 3}, "it_rebuilds_the_face": "It moves atoms of the slab by up to about 1.4 Å."}, "known_errors": ["Against 9 binding energies of H, O and small molecules on Ru, Rh and Ir, derived from measurements, the mean absolute error was 0.33 eV (29% of the mean size) in rev-vdW-DF2, 0.49 (43%) in r²SCAN+rVV10, 0.33 (29%) in optB88-vdW and 0.29 (25%) in RPBE. In rev-vdW-DF2, all of them were too strong. RPBE's error is mostly that of NH₃ and two alkanes, which it binds too weakly or not at all. In rev-vdW-DF2, 7 differences between them of over 0.2 eV (0.61 on average) were 25% off, and 100% had the right sign. So rev-vdW-DF2 missed our pass mark (0.2 eV and 25%, with differences under 50% off and 85% right in sign). Trends between faces are barely tested. No measured case had a halogen, a precursor or a large ligand, or was on Mo or a compound.", "That check is of clean faces. Among spectators only two values were checked, water's binding among O on Ru and CO's barrier to burning among O on Rh (with 0.44 of a layer, against the measured 0.5), and the mean absolute error was 0.18 eV (20% of the mean size) in rev-vdW-DF2, 0.33 (37%) in r²SCAN+rVV10, 0.18 (21%) in optB88-vdW and 0.27 (30%) in RPBE. These are too few for a pass.", "A lower arrangement may exist. A fragment that is no step's reactant has seldom had such a start.", "Of 161 random states and tops on covered faces, a search twice as long from another seed found one lower by over 0.1 eV for 29 (18%), by 1.12 eV at most, and only a higher one for 25. It found one for 1 of the 2 that had none.", "In 14 random cases with no spin in the narrower cells, VASP's r²SCAN+rVV10 gave the saddles' heights over their two ends within 0.008 eV of this program's on average (1.0% of their mean size), and 0.04 eV at worst."], "search": "The learned potential PET-MAD relaxed 128 starts, and then 64 changes to the lowest. Some were set aside, as it bonded to a spectator (5 starts). Another learned potential relaxed the lowest again. DFT relaxed 5 of the proposed structures.", "reaction": "0.5 H2(g) → H*", "its_energy_eV": {"covered": {"rev-vdW-DF2": -0.23, "r²SCAN+rVV10": -0.31, "optB88-vdW": -0.16, "RPBE": -0.12, "range": "0.19 eV, 93% of their mean size (0.15 eV without RPBE)", "signs": "agree"}, "clean": {"rev-vdW-DF2": -0.22, "r²SCAN+rVV10": -0.28, "optB88-vdW": -0.19, "RPBE": -0.09}}, "rise_from_the_clean_face_eV": {"rev-vdW-DF2": 0.0, "r²SCAN+rVV10": -0.04, "optB88-vdW": 0.02, "RPBE": -0.02, "range": "0.06 eV, of values near zero (0.06 eV without RPBE)", "signs": "too near zero to tell"}, "in_rev-vdW-DF2": {"bonded": "H to 1 Ru", "bonded_on_the_clean_face": "H to 1 Ru", "bonds_to_the_slab_Å": {"H1–Ru(s)": [1.63]}, "bader_charge_e": -0.12, "work_function_eV": {"the_layer_alone": 5.59, "with_it": 5.53}, "wavenumbers_cm-1": "439 457 1884", "to_the_nearest_spectators_Å": ["H1–O(l) 3.48", "H1–O(l) 3.49", "H1–O(l) 3.53"], "structure_Å": "H1 0.00 0.00 0.45; Ru(s) -0.37 0.27 -1.12; O(l) -0.40 -3.43 0.10; O(l) 3.11 1.53 0.10; O(l) -3.23 -1.42 0.53"}, "notes_on_the_results": {"doubts": ["H*, with the layer, moves an atom of the slab by about 1.46 Å, so it doesn't simply lie on the face as that was cut."]}, "run_times": ["a search for a fragment's layers with the learned potential PET-MAD (84 atoms): 2,364 s on 16 vCPUs (AMD EPYC).", "anneals by molecular dynamics, and relaxations with a learned potential, and not DFT (74 atoms): 101 s on one shared H100.", "relaxations with a learned potential, and not DFT, 2 runs (74 to 75 atoms): 1 to 3 s each on one shared H100.", "rev-vdW-DF2 relaxation of a slab in our DFT code, 9 runs (74 to 75 atoms): 49 to 121 s each on 16 vCPUs (AMD EPYC, Intel Xeon).", "rev-vdW-DF2 single point on a slab in our DFT code, with a search for lower electronic states, 3 runs (74 to 75 atoms): 20 to 365 s each on 16 vCPUs (AMD EPYC, Intel Xeon).", "a search for a fragment's poses with the learned potential PET-MAD (65 atoms): 61 s on 16 vCPUs (AMD EPYC).", "a search for a fragment's poses among spectators with the learned potential PET-MAD (75 atoms): 472 s on 16 vCPUs (AMD EPYC).", "r²SCAN+rVV10 single point on a slab in our DFT code, with a search for lower electronic states, 2 runs (74 to 75 atoms): 86 to 113 s each on 16 vCPUs (AMD EPYC).", "optB88-vdW single point on a slab in our DFT code, with a search for lower electronic states, 2 runs (74 to 75 atoms): 57 to 63 s each on 16 vCPUs (AMD EPYC, Intel Xeon).", "RPBE single point on a slab in our DFT code, with a search for lower electronic states, 2 runs (74 to 75 atoms): 32 to 42 s each on 16 vCPUs (AMD EPYC, Intel Xeon).", "rev-vdW-DF2 force constants of an adsorbate by finite differences in our DFT code (75 atoms): 83 s on 16 vCPUs (Intel Xeon)."]}